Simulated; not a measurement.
{"formula": "Y3Au3Ga8", "space_group": "C2/m", "property": "electric field gradients and quadrupole couplings", "method": {"name": "r²SCAN", "program": "dft", "known_error": "These runs use's own PAW data, which differ from the ground state's."}, "notes": ["The gradients are for atoms at rest. Vzz is the tensor's principal value of largest size. A coupling is the size of eQVzz/h, for the isotope's tabulated quadrupole moment Q (Stone, IAEA, INDC(NDS)-0833, 2021). A site's number counts its element's sites in the structure's order.", "Spin–orbit coupling is left out, which can move the gradients at and beside Au. In our tests it moved some heavy elements' by next to nothing, and Bi's in Bi₂Se₃ by over half."], "caution": "Some of these results are doubtful; see the notes after them.", "structure": {"cell": {"a": 15.774, "b": 4.311, "c": 9.812, "beta": 127.21}, "sites": [["Y", "2a", 0, 0, 0], ["Y", "4i", 0.3072, 0, 0.317], ["Au", "2c", 0, 0, 0.5], ["Au", "4i", 0.3491, 0, 0.711], ["Ga", "4i", 0.145, 0, 0.4276], ["Ga", "4i", 0.1487, 0, 0.8745], ["Ga", "4i", 0.3394, 0, 0.9596], ["Ga", "4i", 0.4905, 0, 0.2956]], "relaxed_in": "r²SCAN", "starting_structure": "a calculated one from the Alexandria database"}, "values": {"sites": {"Y1": {"Vzz_1e21_V_per_m2": 4.21, "asymmetry": 0.66}, "Y2": {"Vzz_1e21_V_per_m2": 3.78, "asymmetry": 0.06}, "Au1": {"Vzz_1e21_V_per_m2": -13.9, "asymmetry": 0.46, "Vzz_axis": "at 19° to its shortest bond (to Ga)", "isotope": "197Au", "quadrupole_coupling_size_MHz": 184, "highest_NQR_line_MHz": 95.0}, "Au2": {"Vzz_1e21_V_per_m2": 6.68, "asymmetry": 0.45, "Vzz_axis": "towards a neighbouring Ga", "isotope": "197Au", "quadrupole_coupling_size_MHz": 88.3, "highest_NQR_line_MHz": 45.6}, "Ga1": {"Vzz_1e21_V_per_m2": 6.81, "asymmetry": 0.76, "isotope": "69Ga", "quadrupole_coupling_size_MHz": 28.1, "highest_NQR_line_MHz": 15.4}, "Ga2": {"Vzz_1e21_V_per_m2": -7.25, "asymmetry": 0.35, "isotope": "69Ga", "quadrupole_coupling_size_MHz": 30.0, "highest_NQR_line_MHz": 15.3}, "Ga3": {"Vzz_1e21_V_per_m2": -2.09, "asymmetry": 0.54, "isotope": "69Ga", "quadrupole_coupling_size_MHz": 8.65, "highest_NQR_line_MHz": 4.53}, "Ga4": {"Vzz_1e21_V_per_m2": -6.03, "asymmetry": 0.76, "isotope": "69Ga", "quadrupole_coupling_size_MHz": 25.0, "highest_NQR_line_MHz": 13.6}}}, "ground_state": {"method": "r²SCAN", "program": "dft", "energy_above_hull_meV_per_atom": 33, "magnetic_order": "none"}, "notes_on_the_results": {"notes": ["At Au2, a coarser mesh of k-points changes the gradient by 6%.", "By Löwdin's projections in the DFT code, Au1's d orbitals hold 9.57 electrons, and dxy + dx²−y² − (dxz + dyz)/2 − dz² is +0.01, with z along the axis of Vzz; Au2's d orbitals hold 9.51 electrons, and dxy + dx²−y² − (dxz + dyz)/2 − dz² is −0.04, with z along the axis of Vzz. These counts move charge from anions to cations, so they compare only between sites with like neighbours, and to about 0.03 electron. A positive imbalance makes Vzz more positive, but uneven p orbitals, which aren't counted, often outweigh it.", "The gradient at Au1 and Au2 is less sure than the known error says. Those of linear gold(I) were 11 to 38% too small, and those of square-planar gold(III) up to 1.9 mm/s off, most of all where the measured one is near zero.", "At Y1, Y2, Ga1, Ga2, Ga3 and Ga4, a coarser mesh of k-points may change the gradient by up to a quarter, or by 0.04 × 10²¹ V/m² where it is small."]}, "run_times": {"this_property": ["r²SCAN single point with electric field gradients (14 atoms, 675 k-points): 48 s on 16 vCPUs (Intel Xeon).", "r²SCAN single point with electric field gradients on a coarser k-mesh as a check (14 atoms, 375 k-points): 4.9 min on 4 vCPUs (Intel Xeon).", "r²SCAN single point (14 atoms, 375 k-points): 23 s on 16 vCPUs (AMD EPYC).", "Together these used 39 vCPU-minutes."]}}